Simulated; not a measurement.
{"formula": "Sr4Nb2O9", "space_group": "P6_3/m", "property": "orbital make-up of the electronic states", "method": {"name": "r²SCAN, with Löwdin's projections of the states", "program": "our DFT code", "known_error": "In our tests on 61 crystals, our DFT code and VASP agreed within 0.05 eV on a centre and 1 point on a share nine times in ten, but another choice of orbitals often changes a share by 10 to 60% of itself, and typically moves a centre by 0.1 eV, or by 0.3 for an early metal's d and 0.7 for a metal's p."}, "notes": ["Our DFT code projects the states on free atoms' orbitals, made orthogonal by Löwdin's method, and our own script averages over energy, so counts and shares are approximate.", "A shell's centre is the mean energy of the middle 80% of its filled states, over all its element's atoms, and its marks are the means around their 10% and 90% points. Its count includes its share of the bonds, so a formally empty shell has one too.", "What a shell has below the lowest energy that is counted, as in the 2s bands of N, O and F, is left out, so its count can be short.", "Energies are from the valence-band top, and states are counted down to −12 eV. A shell may have gaps between its marks, so its centre is a mean and needn't be a level. Weight in a distant band can pull a mark far out, and the centre too.", "The shares of the highest filled and the lowest empty state are means over any states that are degenerate with them. Those within 0.3 eV can differ, since a flatter band nearby can outweigh that state.", "The rest of the states lies in shells that aren't named, such as most elements' outer s, or in no orbital, as between the atoms. Most metals' empty p shells aren't projected on, so their neighbours' counts and shares take in part of that weight.", "The empty d shell of Sr is projected on for the shares, and not for the counts.", "The d shell of Sr is wide enough to take in part of the neighbours' states, so its weight in the filled states can be too high.", "The remaining notes are on the crystal's structure and ground state.", "In a wide-gap oxide of Ti, V, Nb, Ta, Mo or W, the gap in r²SCAN is typically 0 to 15% below the measured edge of absorption, by our tests."], "values": {"filled_shells": {"Nb 4d": {"electrons_per_atom": 2.6, "centre_eV": -3.07, "lower_mark_eV": -3.6, "upper_mark_eV": -2.2}, "O 2p": {"electrons_per_atom": 5.1, "centre_eV": -1.62, "lower_mark_eV": -3.3, "upper_mark_eV": -0.3}}, "shares_within_0.3_eV_of_the_valence_band_top_percent": {"O 2p": 94, "Sr 4d": 4, "the rest": 2}, "shares_within_0.3_eV_of_the_conduction_band_bottom_percent": {"Nb 4d": 60, "O 2p": 26, "Sr 4d": 8, "the rest": 7}, "shares_of_the_highest_filled_state_percent": {"O 2p": 95, "Sr 4d": 2, "the rest": 2}, "shares_of_the_lowest_empty_state_percent": {"Nb 4d": 59, "O 2p": 24, "Sr 4d": 5, "the rest": 13}}, "structure": {"cell": {"a": 5.884, "c": 15.692}, "sites": [["Sr", "2a", 0, 0, 0.25], ["Sr", "2b", 0, 0, 0], ["Sr", "4f", "1/3", "2/3", 0.139], ["Nb", "4f", "1/3", "2/3", 0.6542], ["O", "6h", 0.448, 0.0375, 0.25], ["O", "12i", 0.0826, 0.3502, 0.6031]], "relaxed_in": "r²SCAN", "starting_structure": "a calculated one from the Alexandria database"}, "ground_state": {"method": "r²SCAN", "program": "our DFT code", "energy_above_hull_meV_per_atom": 0, "magnetic_order": "none"}, "run_times": {"this_property": ["Our DFT code, r²SCAN single point with density of states, 2 runs (30 atoms, 75 k-points, 484-point k-mesh for the density of states): 35 to 38 s each on 16 vCPUs (AMD EPYC).", "Of these, the runs added for the analysis of the shells (methods run: r²SCAN) used 9.3 vCPU-minutes.", "Of these, the runs added for the analysis of the band edges (methods run: r²SCAN) used 10 vCPU-minutes.", "A calculation may also rest on runs that weren't added for it."]}}